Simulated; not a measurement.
{"material": "amorphous SiO₂/largely crystalline HfO₂ with an oxide layer of 50% Gd and 50% P", "family": "dipole layers between amorphous silica and largely crystalline hafnia", "design": {"dopant": "P", "codopant": "Gd", "share": 50}, "added_cations_1e14_per_cm2": {"Gd": 3.63, "P": 3.63}, "method": "Learned potentials made this structure. NEP89 quenched the two films, and PET-MAD relaxed them, and then, with every mass set to 25 u, melted the middle of the stack at 5000 K, held it at 3200 K for 4.5 ps, cooled it to 1400 K in 9 ps and then to 100 K, and relaxed it. r²SCAN in VASP at 420 eV (PAW, Γ point, dipole correction) then relaxed it for up to 12 steps, towards 0.12 eV/Å. Atoms tagged 0 stayed where the potentials put them, and those tagged 2 moved as one body. A threshold shift is the vacuum step of a blank, which is the same stack with a layer of HfO₂, less this stack's. The learned potential is poor for open 4f shells, so it melted Y in place of Gd, and only the DFT relaxation tells the two apart. There Gd is trivalent, with its 4f electrons held in the core, so their levels are left out of the gap. In trials with P alone, no chain of bonds joined the silica to the hafnia in 3 of 16 cells. The shift of such a cell is that of two separate faces with the oxide between them, and not of a bonded gate stack. Our DFT code has no PAW file of Eu, Gd or Yb with 4f in the core, so VASP calculated these cells. The undoped ones are our DFT code's.", "check_against_measurements": "This method missed its check: for six elements, differences between mean shifts were 0.32 V off, where 0.25 was allowed and predicting no change gives 0.44. That supports a large change's direction, and not its size. The other quantities are unchecked. Measured with Gd alone, in other stacks: about −0.35 V from a cap of unknown dose, though +0.11 V without the gate's silicon overlayer (Caraveo-Frescas et al., Applied Physics Letters, 2012). No measured shift was compared for P.", "limits": "There is no silicon channel, gate metal or fixed charge, and the layer was put at the interface by hand. The potentials have no explicit long-range electrostatics. PET-MAD's energies favour large dipoles more than r²SCAN's do, so it probably exaggerates differences between layers. The slab's free faces can set its gap. The melt's height is fixed by an assumed volume for each oxide, which the added thickness mostly repeats.", "note": "This is one small glass. Its step scatters from glass to glass by 0.6 to 1.2 V, depending on the layer, so only the mean of many is a prediction. A state's shares are of its weight inside VASP's PAW spheres, and another division would give other shares.", "zero_of_the_shifts": "The blank only adds HfO₂ to HfO₂, which should shift nothing, yet its vacuum step lies 0.26 ± 0.05 V from that of the stack with no layer, for an unknown cause. So the zero of these shifts is unsure by about that much, and those from the blank were mostly more negative than the measured ones.", "threshold_shift_of_all_cells_V": {"mean": -0.364, "standard_error": 0.089, "cells": 127, "mean_from_the_stack_with_no_layer": -0.092}, "r2SCAN": {"vacuum_step_hafnia_less_silica_eV": -0.847, "slab_gap_eV": 4.322, "highest_filled_state_shares": {"Si": 0.0, "O": 0.89, "Hf": 0.06, "Gd": 0.05, "P": 0.0}, "lowest_empty_state_shares": {"Si": 0.0, "O": 0.14, "Hf": 0.86, "Gd": 0.0, "P": 0.0}, "threshold_shift_V": -0.572, "largest_force_left_eV_per_angstrom": 0.144, "dopants": {"Gd": {"effective_coordination_number": 5.02, "oxygen_bond_angstrom": 2.275, "share_of_its_oxygens_on_Si": 0.29, "share_of_its_oxygens_on_Hf": 0.43}, "P": {"effective_coordination_number": 3.93, "oxygen_bond_angstrom": 1.536, "share_of_its_oxygens_on_Si": 0.0, "share_of_its_oxygens_on_Hf": 0.62}}, "Si_O_Si_bridges": 46, "oxygens_on_one_Si": 4, "O_O_bonds": 0}, "structure_from_the_learned_potentials": {"cell_angstrom": [10.5, 10.5, 30.0], "elements": "Si O O Si Si Si Si O O Si Si O Si O O O O O O Si O O Si O O O O Si O Si O Si O O O O O O Si O O O Si O Si O Si Si O Si O Si Si O O Si O O O O O O O Si O Si O O O O O O O O O Hf Hf Hf O O O Hf O Hf O Hf O Hf Hf Hf O O O Hf O O Hf Hf O O Hf Hf O O O Hf O O Hf O O Hf O O O O O Hf Hf O O Hf O O Hf O O Hf Hf O O O O O O O O O O O Hf O O O Gd O O O O O O Gd Gd O O O P O O O Gd O P P P O O O", "tags": "000110000011010101110110011001011111011101001111100011011110010010101010121212222212222122112112112121211122111211212122112212222111211211211122111111111111111111111111", "positions_angstrom": [[0.76, 0.581, 5.971], [4.452, 4.374, 8.137], [8.65, 3.185, 6.86], [3.529, 3.699, 12.337], [9.588, 5.011, 10.51], [4.683, 7.5, 6.67], [5.706, 1.906, 6.063], [0.191, 9.733, 6.678], [2.17, 0.05, 5.318], [8.631, 1.666, 6.271], [6.017, 7.001, 10.6], [4.416, 7.136, 10.399], [9.533, 9.768, 7.82], [10.167, 4.05, 13.618], [4.379, 6.017, 6.057], [0.451, 4.468, 11.179], [1.183, 1.844, 6.896], [1.817, 0.267, 10.843], [8.33, 4.413, 11.284], [6.8, 1.718, 12.74], [5.341, 3.475, 5.799], [5.749, 10.204, 9.463], [6.896, 4.386, 12.045], [3.704, 10.429, 7.573], [3.813, 7.754, 8.026], [4.353, 10.258, 11.651], [9.57, 6.649, 10.721], [9.352, 4.511, 7.464], [2.787, 3.875, 6.16], [0.751, 4.848, 12.725], [4.206, 8.718, 5.68], [8.752, 3.389, 13.933], [10.349, 9.85, 9.246], [7.409, 4.314, 13.62], [6.957, 0.291, 11.917], [8.463, 1.965, 13.075], [7.197, 1.58, 5.52], [6.394, 8.414, 11.304], [3.202, 4.372, 9.245], [6.18, 5.742, 11.588], [8.646, 0.603, 7.513], [3.694, 4.136, 10.757], [1.56, 3.396, 7.107], [2.054, 3.38, 8.653], [3.17, 7.27, 9.392], [2.236, 4.4, 13.038], [9.995, 7.46, 12.097], [3.284, 0.902, 11.154], [2.053, 8.347, 9.812], [7.62, 7.162, 7.819], [9.89, 1.242, 5.278], [4.726, 0.668, 8.603], [5.834, 9.905, 11.076], [3.216, 2.087, 12.223], [8.622, 8.436, 7.816], [1.023, 9.469, 10.305], [6.974, 6.815, 9.289], [3.861, 1.443, 9.724], [4.737, 4.083, 13.301], [9.582, 4.357, 9.06], [0.354, 4.46, 6.828], [0.247, 8.895, 11.632], [4.675, 0.869, 5.344], [4.265, 4.461, 6.512], [6.024, 1.697, 14.104], [3.661, 10.243, 5.948], [2.475, 5.836, 9.219], [8.454, 5.859, 7.235], [0.515, 6.456, 12.885], [5.608, 1.663, 7.68], [6.378, 2.874, 11.662], [6.298, 7.531, 6.932], [7.758, 7.227, 18.67], [6.563, 1.552, 24.72], [2.563, 0.037, 18.616], [5.125, 1.55, 23.194], [6.418, 1.502, 18.991], [10.38, 5.046, 23.19], [6.237, 10.299, 22.907], [9.008, 5.044, 24.658], [3.711, 6.806, 22.715], [10.375, 1.55, 23.191], [4.261, 9.914, 15.655], [5.122, 8.552, 23.2], [3.709, 10.304, 22.712], [7.71, 10.299, 24.292], [8.969, 3.29, 22.707], [0.832, 4.988, 19.306], [7.713, 6.798, 24.292], [7.713, 3.295, 24.29], [10.147, 1.592, 20.949], [7.375, 3.353, 19.148], [3.752, 8.556, 24.672], [8.327, 3.672, 17.293], [4.823, 4.946, 21.082], [8.963, 6.8, 22.708], [3.331, 10.144, 20.421], [8.914, 10.264, 20.555], [1.311, 8.551, 24.719], [8.052, 1.63, 17.541], [2.46, 6.8, 24.297], [8.78, 3.273, 20.62], [6.246, 3.298, 22.899], [9.922, 10.362, 18.778], [10.081, 5.036, 21.042], [3.318, 3.402, 20.56], [0.996, 3.298, 22.899], [6.568, 5.046, 24.72], [8.617, 10.225, 17.19], [1.912, 3.324, 19.139], [1.659, 5.529, 17.52], [2.462, 3.298, 24.293], [0.734, 1.363, 16.473], [4.704, 8.518, 21.144], [0.989, 6.8, 22.906], [4.974, 2.91, 19.534], [0.987, 10.301, 22.906], [8.772, 6.9, 20.667], [2.458, 10.301, 24.296], [9.004, 8.55, 24.663], [2.754, 8.162, 19.544], [6.083, 8.688, 19.583], [3.753, 1.551, 24.668], [3.718, 3.297, 22.711], [5.928, 4.82, 19.268], [6.238, 6.801, 22.909], [1.316, 5.048, 24.719], [10.374, 8.551, 23.192], [5.129, 5.048, 23.195], [8.645, 3.076, 15.468], [6.406, 4.309, 17.127], [7.435, 10.07, 18.892], [8.959, 10.301, 22.705], [2.738, 1.505, 20.862], [10.087, 8.572, 21.094], [6.564, 8.549, 24.722], [9.85, 3.582, 18.813], [7.622, 1.465, 20.7], [1.311, 1.554, 24.721], [5.175, 0.149, 19.97], [3.699, 6.732, 20.539], [7.568, 8.557, 20.939], [3.757, 5.049, 24.664], [9.003, 1.545, 24.665], [5.326, 3.401, 15.305], [8.915, 5.678, 16.983], [1.334, 9.496, 15.877], [10.059, 6.706, 18.929], [0.808, 0.575, 13.939], [2.226, 5.292, 20.736], [9.293, 8.197, 16.965], [9.372, 10.226, 13.152], [2.907, 8.793, 17.22], [5.41, 1.139, 17.123], [3.535, 4.233, 16.31], [6.868, 9.865, 16.101], [5.431, 10.179, 16.559], [3.624, 6.755, 16.678], [8.896, 8.131, 13.022], [3.839, 5.164, 18.634], [0.967, 1.435, 18.758], [7.557, 5.243, 20.585], [0.623, 0.26, 15.426], [8.999, 6.969, 17.773], [3.184, 5.404, 17.212], [9.536, 10.401, 15.356], [5.154, 9.167, 17.756], [5.422, 6.821, 19.412]]}, "structure_after_r2SCAN": {"cell_angstrom": [10.5, 10.5, 30.0], "elements": "Si O O Si Si Si Si O O Si Si O Si O O O O O O Si O O Si O O O O Si O Si O Si O O O O O O Si O O O Si O Si O Si Si O Si O Si Si O O Si O O O O O O O Si O Si O O O O O O O O O Hf Hf Hf O O O Hf O Hf O Hf O Hf Hf Hf O O O Hf O O Hf Hf O O Hf Hf O O O Hf O O Hf O O Hf O O O O O Hf Hf O O Hf O O Hf O O Hf Hf O O O O O O O O O O O Hf O O O Gd O O O O O O Gd Gd O O O P O O O Gd O P P P O O O", "tags": "000110000011010101110110011001011111011101001111100011011110010010101010121212222212222122112112112121211122111211212122112212222111211211211122111111111111111111111111", "positions_angstrom": [[0.76, 0.581, 5.971], [4.452, 4.374, 8.137], [8.65, 3.185, 6.86], [3.567, 3.699, 12.298], [9.601, 4.933, 10.537], [4.683, 7.5, 6.67], [5.706, 1.906, 6.063], [0.191, 9.733, 6.678], [2.17, 0.05, 5.318], [8.631, 1.666, 6.271], [6.029, 6.944, 10.605], [4.426, 7.035, 10.374], [9.533, 9.768, 7.82], [10.225, 3.928, 13.698], [4.379, 6.017, 6.057], [0.445, 4.344, 11.225], [1.183, 1.844, 6.896], [1.811, 0.252, 10.873], [8.35, 4.416, 11.372], [6.884, 1.64, 12.613], [5.341, 3.475, 5.799], [5.727, 10.157, 9.422], [6.885, 4.338, 12.113], [3.704, 10.429, 7.573], [3.813, 7.754, 8.026], [4.356, 10.236, 11.632], [9.66, 6.576, 10.655], [9.352, 4.511, 7.464], [2.787, 3.875, 6.16], [0.765, 4.76, 12.763], [4.206, 8.718, 5.68], [8.822, 3.192, 13.94], [10.365, 9.846, 9.242], [7.461, 4.143, 13.689], [6.987, 0.232, 11.791], [8.543, 1.867, 12.928], [7.197, 1.58, 5.52], [6.358, 8.371, 11.285], [3.194, 4.381, 9.231], [6.234, 5.725, 11.629], [8.646, 0.603, 7.513], [3.704, 4.139, 10.729], [1.56, 3.396, 7.107], [2.054, 3.38, 8.653], [3.174, 7.256, 9.39], [2.296, 4.404, 13.036], [10.008, 7.37, 12.051], [3.284, 0.886, 11.158], [2.086, 8.355, 9.823], [7.62, 7.162, 7.819], [9.89, 1.242, 5.278], [4.726, 0.668, 8.603], [5.822, 9.855, 11.032], [3.232, 2.091, 12.212], [8.622, 8.436, 7.816], [1.025, 9.451, 10.318], [6.983, 6.788, 9.286], [3.863, 1.434, 9.728], [4.86, 4.075, 13.174], [9.582, 4.357, 9.06], [0.354, 4.46, 6.828], [0.251, 8.822, 11.62], [4.675, 0.869, 5.344], [4.265, 4.461, 6.512], [6.114, 1.563, 13.991], [3.661, 10.243, 5.948], [2.447, 5.836, 9.195], [8.454, 5.859, 7.235], [0.488, 6.365, 12.892], [5.608, 1.663, 7.68], [6.438, 2.831, 11.598], [6.298, 7.531, 6.932], [7.889, 6.318, 18.698], [6.593, 0.543, 24.74], [2.664, -0.996, 18.64], [5.155, 0.542, 23.215], [6.472, 0.512, 18.994], [10.411, 4.037, 23.21], [6.268, 9.291, 22.928], [9.038, 4.036, 24.679], [3.742, 5.797, 22.735], [10.405, 0.541, 23.212], [4.414, 8.84, 15.669], [5.153, 7.543, 23.22], [3.74, 9.295, 22.732], [7.741, 9.29, 24.312], [9.0, 2.282, 22.727], [0.901, 4.017, 19.368], [7.743, 5.79, 24.313], [7.744, 2.287, 24.31], [10.196, 0.596, 21.002], [7.441, 2.35, 19.143], [3.782, 7.547, 24.692], [8.434, 2.707, 17.325], [4.883, 3.94, 21.113], [8.994, 5.792, 22.728], [3.427, 9.12, 20.44], [8.951, 9.279, 20.586], [1.341, 7.542, 24.74], [8.117, 0.686, 17.46], [2.491, 5.792, 24.317], [8.826, 2.29, 20.636], [6.276, 2.29, 22.919], [9.962, 9.391, 18.823], [10.153, 4.03, 21.081], [3.398, 2.415, 20.584], [1.027, 2.289, 22.92], [6.599, 4.038, 24.74], [8.711, 9.26, 17.223], [2.002, 2.391, 19.168], [1.756, 4.634, 17.608], [2.492, 2.29, 24.314], [0.76, 0.619, 16.649], [4.779, 7.522, 21.174], [1.02, 5.792, 22.926], [5.052, 1.92, 19.568], [1.018, 9.293, 22.926], [8.844, 5.93, 20.698], [2.488, 9.293, 24.316], [9.034, 7.542, 24.683], [2.846, 7.155, 19.586], [6.17, 7.695, 19.607], [3.784, 0.542, 24.689], [3.749, 2.288, 22.731], [6.021, 3.835, 19.299], [6.268, 5.793, 22.929], [1.347, 4.039, 24.74], [10.405, 7.542, 23.212], [5.16, 4.039, 23.216], [8.712, 2.561, 15.386], [6.552, 3.521, 17.209], [7.503, 9.105, 18.907], [8.99, 9.292, 22.726], [2.8, 0.501, 20.826], [10.135, 7.571, 21.122], [6.594, 7.541, 24.743], [9.914, 2.614, 18.856], [7.694, 0.48, 20.698], [1.341, 0.545, 24.741], [5.256, -0.861, 19.988], [3.79, 5.738, 20.576], [7.632, 7.57, 20.969], [3.787, 4.041, 24.685], [9.034, 0.536, 24.685], [5.479, 3.274, 15.19], [9.044, 4.737, 17.051], [1.472, 8.851, 15.824], [10.164, 5.745, 18.993], [0.842, 0.138, 14.087], [2.313, 4.309, 20.761], [9.471, 7.25, 17.009], [9.35, 10.059, 13.253], [2.93, 7.833, 17.176], [5.49, -0.014, 17.26], [3.575, 3.308, 16.322], [6.984, 8.816, 16.162], [5.543, 9.081, 16.626], [3.752, 5.768, 16.672], [8.841, 7.994, 12.923], [3.949, 4.199, 18.652], [1.076, 0.445, 18.923], [7.658, 4.241, 20.579], [0.698, -0.39, 15.518], [9.132, 6.03, 17.818], [3.256, 4.462, 17.261], [9.634, 9.679, 15.43], [5.244, 8.04, 17.776], [5.549, 5.818, 19.499]]}, "run_times": ["melt and quench of 2 cells with the learned potential PET-MAD, 64 runs (168 atoms): 2,026 to 5,715 s each on 4 vCPUs (AMD EPYC, Intel Xeon).", "r²SCAN relaxation in VASP, 127 runs (168 atoms): 1,042 to 12,945 s each on 16 vCPUs (AMD EPYC, Intel Xeon).", "HSE06 single point in VASP, 4 runs (168 atoms): 2,112 to 3,821 s each on 16 vCPUs (AMD EPYC)."]}